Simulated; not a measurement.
{"formula": "Ba12Pd5Pt", "space_group": "C2/m", "property": "surface energy and work function", "of": {"face": "(0 0 1)", "terminations": ["3 Ba, with Pd2Pt at 1.70 Å beneath it as cut", "3 Ba, with 3 Pd at 1.72 Å beneath it as cut"]}, "method": {"name": "r²SCAN+rVV10 on a slab", "program": "dft", "known_error": "In our r²SCAN tests, work functions were 0.2 eV too low on average and up to 0.7 (37 faces of 16 crystals), and five elements' mean surface energies within 21% of measurement; compounds' are untested."}, "notes": ["The surface stress is rough: in our test on one face of a metal, it went from 0.8 to 1.9 N/m with the mesh and the thickness.", "Layers, chains or molecules can stay where the learned potential left them, with forces under the limit, so the outer atoms' moves are unsure.", "The cut breaks no bond between nearest neighbours.", "The slab's two sides differ, so its energy and stress are their means, and any pair of numbers is in the order of the terminations.", "The slab is bare and stoichiometric. A learned potential (PET-OMat) chose its cut and starting positions, from which r²SCAN+rVV10 relaxed it, with its middle held. A reconstruction may have been missed, and no other thickness was tried.", "The values leave out spin–orbit coupling."], "caution": "Some of these results are doubtful; see the notes after them.", "structure": {"cell": {"a": 7.912, "b": 13.692, "c": 15.111, "beta": 100.13}, "sites": [["Ba", "4i", 0.132, 0, 0.3856], ["Ba", "4i", 0.2945, 0, 0.8846], ["Ba", "8j", 0.1266, 0.3351, 0.3857], ["Ba", "8j", 0.2055, 0.1667, 0.1154], ["Pd", "2a", 0, 0, 0], ["Pd", "4g", 0, 0.3333, 0], ["Pd", "4h", 0, 0.1667, 0.5], ["Pt", "2d", 0, 0.5, 0.5]], "relaxed_in": "r²SCAN+rVV10", "starting_structure": "a calculated one from the Alexandria database", "slab": {"atoms": 18, "thickness_A": 14.9, "surface_cell": {"a": 7.91, "b": 7.91, "gamma": 60.0}}}, "values": {"mean_surface_energy_J_per_m2": 0.28, "cleavage_energy_meV_per_A2": 34.9, "work_function_eV": [2.49, 2.45], "mean_tensile_surface_stress_averaged_over_directions_N_per_m": -0.1, "outer_atoms_move_out_from_slab_middle_A": [{"Ba": -0.04}, {"Ba": -0.04}]}, "ground_state": {"method": "r²SCAN+rVV10", "program": "dft", "energy_above_hull_meV_per_atom": 2, "magnetic_order": "none"}, "notes_on_the_results": {"notes": ["Those differ slightly, which adds to the error of any difference between the runs, and can by itself fail a check."]}, "run_times": {"this_property": ["The learned potential PET-OMat, first guess at the structure, which DFT may not use (18 atoms): 9 s on 4 vCPUs (AMD EPYC).", "The learned potential PET-OMat, screening and relaxations of candidate slabs (at most 112 atoms, 16 faces): 4.7 min on 16 vCPUs (AMD EPYC).", "r²SCAN+rVV10 relaxation in a fixed cell (18 atoms, 25 k-points, cell with vacuum, 4 steps): 22 s on 16 vCPUs (AMD EPYC).", "r²SCAN+rVV10 single point (18 atoms, 49 k-points, cell with vacuum): 1.9 min on 16 vCPUs (Intel Xeon).", "r²SCAN+rVV10 single point (18 atoms, 245 k-points): 28 s on 16 vCPUs (AMD EPYC).", "Together these used 2.0 vCPU-hours."]}}